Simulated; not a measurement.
{"formula": "Sr2Rh3Bi4", "space_group": "Fmmm", "property": "magnetic ground state among collinear orders", "method": {"name": "r²SCAN+rVV10", "program": "dft", "known_error": "On metals with no moment on V to Ni or in an f shell in our tests, it told rightly whether a magnet has a net moment or is an antiferromagnet in 4 of 7, gave moments to 7 of 18 that have no magnetic order, and made weak magnets' moments several times too large. Its competing phases and elements may have used any of our builds. Put on one zero, their energies agreed within 0.13 meV per atom in nine of ten, but about one magnetic run in fifty ended in another state."}, "notes": ["The moments are spins alone, and a site's is that within a sphere whose radius is about 0.4 of its atom's shortest bond.", "A label such as Rh1 counts that element's sites, in the structure's order.", "The values with spin–orbit coupling rest on a further run, with no atom moved and the spins started along c. All the others leave it out.", "The polarisation is averaged over about 0.1 eV.", "The magnetic orders were compared without spin–orbit coupling, which is strong on Rh, and can change which is lowest."], "caution": "Some of these results are doubtful; see the notes after them.", "structure": {"cell": {"a": 6.037, "b": 10.732, "c": 14.04}, "sites": [["Sr", "8i", 0, 0, 0.3757], ["Rh", "4a", 0, 0, 0], ["Rh", "8e", 0.25, 0.25, 0], ["Bi", "16m", 0, 0.1616, 0.1474]], "relaxed_in": "r²SCAN+rVV10", "starting_structure": "a calculated one from the Alexandria database"}, "values": {"magnetic_order": "ferromagnetic", "kind_of_order_is_decided_in_this_method": false, "net_moment_μB_per_formula_unit": 0.71, "magnetisation_T": 0.036, "site_moments_μB": {"Rh1": 0.32, "Rh2": 0.19}, "spin_polarisation_at_fermi_level_percent": 35, "with_spin_orbit": {"sizes_of_spin_moments_μB": {"Rh": 0.24}, "net_spin_moment_μB_per_formula_unit": 0.76}, "without_it_on_the_same_k_points": {"sizes_of_spin_moments_μB": {"Rh": {"from": 0.2, "to": 0.32}}, "net_spin_moment_μB_per_formula_unit": 0.75}, "list_of_orders": [{"order": "parallel spins", "energy_meV_per_magnetic_atom": 0}, {"order": "spins opposed in all of the Rh2–Rh2 pairs at 7.02 Å", "energy_meV_per_magnetic_atom": 1.6}, {"order": "no moments", "energy_meV_per_magnetic_atom": 7.5}]}, "ground_state": {"method": "r²SCAN+rVV10", "program": "dft", "energy_above_hull_meV_per_atom": 51}, "notes_on_the_results": {"notes": ["By their coarse meshes of k-points, the list's energies can be several meV off.", "The magnetic order is undecided, since the lowest states are too close to rank with confidence. One of them has opposed spins and no net moment, and the values are for another. DFT often gives a metal weak moments that the real one lacks, so this one's may not be real.", "This is the lowest state found from ten collinear starts. The list's distances and energies, per Rh, are from rougher runs with fewer k-points, on the structure relaxed from parallel spins. With the full k-points, and relaxed only where that promised a gain, the best other state lies 1.7 meV per Rh higher."]}}